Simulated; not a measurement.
{"formula": "TbInO3", "space_group": "P6_3cm", "property": "relaxed structure and ground state", "method": {"name": "BEEF-vdW", "program": "VASP 6.6.1", "in_general": "The crystal is relaxed with density functional theory in VASP, a plane-wave PAW code, using BEEF-vdW, a nonlocal van der Waals functional that was trained on molecules, solids and surfaces, with spin. DFT starts from a learned potential's guess (PET-MAD or PET-OMat) where that lies near the starting structure, and from the starting structure too where the guess goes far. A few collinear magnetic orders are tried wherever a moment survives, and the relaxation keeps the starting symmetry unless such an order lowers it. All this is at 0 K, for perfectly ordered crystals, without zero-point energy, spin–orbit coupling or a Hubbard U. VASP gives the energies, forces and stresses, and our own optimiser moves the atoms and the cell, with the stress corrected for the finite cutoff.", "caveats": ["Holding 4f in the core can leave false steps in formation energy against La and Lu, which keep it in the valence. We haven't measured them in BEEF-vdW. A frozen 4f shell overstates the lanthanides' contraction. In our r²SCAN tests against measured cells, insulators' volumes were typically 2% too large with Pr or Nd and 1 to 2% too small with Dy to Tm, against 0.5% too large with Y, La or Lu.", "Tb's filled 4f level can really lie above the anions' bands, and narrow the gap greatly. Tb₂O₃'s measured optical gap is 3.8 eV (quoted by Gillen et al., arXiv:1208.0503), while in our test HSE06 gave 5.1 with that shell frozen.", "Our PAW files hold the 4f electrons of Tb in the core, as those of a trivalent ion, so its 4f moments and levels are left out unless a method treats that shell by name."]}, "notes": ["Tb is calculated as trivalent, with its 4f electrons held in the core, so their moment and levels are left out."], "values": {"volume_Å3_per_atom": 14.69, "density_g_per_cm3": 7.28, "formation_energy_eV_per_atom": -2.587, "band_gap_eV": 2.06, "least_direct_gap_eV": 2.18, "magnetic_order_without_4f_moments": "none"}, "structure": {"cell": {"a": 6.397, "c": 12.433}, "sites": [["Tb", "2a", 0, 0, 0], ["Tb", "4b", "1/3", "2/3", 0.0361], ["In", "6c", 0.3335, 0, 0.2703], ["O", "2a", 0, 0, 0.303], ["O", "4b", "1/3", "2/3", 0.2408], ["O", "6c", 0.3055, 0, 0.099], ["O", "6c", 0.3629, 0, 0.4396]], "relaxed_in": "BEEF-vdW", "starting_structure": "a measured one from the Crystallography Open Database", "before_relaxation": {"space_group": "P6_3cm", "cell": {"a": 6.309, "c": 12.307}, "sites": [["Tb", "2a", 0, 0, 0], ["Tb", "4b", "1/3", "2/3", 0.0321], ["In", "6c", 0.334, 0, 0.2688], ["O", "2a", 0, 0, 0.3], ["O", "4b", "1/3", "2/3", 0.246], ["O", "6c", 0.317, 0, 0.1001], ["O", "6c", 0.3654, 0, 0.4367]]}}, "measured": ["Measured at an unlisted temperature: a = 6.309 Å and c = 12.307 Å (Min et al., Crystals, 2023; COD 1568586). The relaxed volume is 3.9% larger. In the measured cell, the relaxed fractional coordinates put every atom within 0.08 Å of its measured place."], "notes_on_the_results": {"notes": ["Relaxed TbInO₃: space group P6_3cm, 30 atoms in the primitive cell, 14.69 Å³ per atom, 7.28 g/cm³", "Neighbours: Tb1 and Tb2 have 7 O at 2.31 to 2.54 Å. In has 5 O at 2.11 to 2.17 Å [InO₅ trigonal bipyramid]. O1 and O2 have 3 In at 2.16 to 2.17 Å and 1 Tb at 2.45 to 2.54 Å. O3 and O4 have 1 In at 2.11 to 2.14 Å and 3 Tb at 2.31 to 2.44 Å. The shortest Tb–In distance is 3.57 Å, In–In 3.69 Å and Tb–Tb 3.69 Å.", "Formation energy: −2.587 eV per atom, from hcp Tb (space group P6_3/mmc), tetragonal In (space group I4/mmm) and O₂ molecules.", "Holding 4f in the core can leave false steps in formation energy against La and Lu, which keep it in the valence. We haven't measured them in BEEF-vdW. A frozen 4f shell overstates the lanthanides' contraction. In our r²SCAN tests against measured cells, insulators' volumes were typically 2% too large with Pr or Nd and 1 to 2% too small with Dy to Tm, against 0.5% too large with Y, La or Lu. Tb's filled 4f level can really lie above the anions' bands, and narrow the gap greatly. Tb₂O₃'s measured optical gap is 3.8 eV (quoted by Gillen et al., arXiv:1208.0503), while in our test HSE06 gave 5.1 with that shell frozen.", "Magnetism: no moments survive from a start with parallel spins. Tb's 4f moment is left out, since its 4f electrons are held in the core.", "Band gap (BEEF-vdW): 2.06 eV, indirect, from a point near k = (0.38, 0, 0) to Γ. The least direct gap is 2.18 eV, at Γ. Here k is in the reciprocal axes of the conventional cell."]}, "run_times": {"this_calculation": ["The learned potential PET-OMat, first guess at the structure, which DFT may not use (30 atoms): 9 s on 4 vCPUs (AMD EPYC).", "VASP, BEEF-vdW single point, 2 runs (30 atoms): 2.3 min (18 k-points, spin-polarised, light settings) and 4.0 min (75 k-points) on 32 vCPUs (AMD EPYC).", "The learned potential PET-OMat, finite-difference Hessian to precondition DFT's relaxation (30 atoms): 13 s on 4 vCPUs (AMD EPYC).", "VASP, BEEF-vdW relaxation (30 atoms, 18 k-points, 3 steps): 3.4 min on 32 vCPUs (Intel Xeon).", "VASP, BEEF-vdW single point with band energies (30 atoms, 32 k-points, bands at 53 k-points): 15 min on 32 vCPUs (AMD EPYC).", "Together these used 13 vCPU-hours."]}}